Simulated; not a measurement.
{"formula": "Li3SbS3", "space_group": "Pna2_1", "property": "Pockels effect", "method": {"name": "r²SCAN perturbation theory for χ⁽²⁾, the Raman tensors, the Born charges and the vibrations at Γ, in a clamped cell at 0 K and at low optical frequency", "program": "The DFT code, with our own scripts for combining those by Veithen, Gonze and Ghosez's formula", "known_error": "In our tests on ten bulk crystals with gaps over 1.5 eV in r²SCAN, a main entry was typically 16% from the measured one and 0.6 to 1.3 times it, but three or four times off against films of AlN and GaN, and other entries were rougher."}, "notes": ["r is in Voigt's notation, with x, y and z along a, b and c. Symmetry gives the entries that aren't listed, and all change sign in the inverted crystal.", "Each largest value is over all polarisations of the light and directions of the field. The field's sense, which isn't given, is the one that makes r positive, and its parts' signs follow that.", "A field E changes the refractive index n by −n³rE/2.", "The values leave out spin–orbit coupling.", "The remaining notes are on the crystal's structure and ground state.", "The gap in r²SCAN is typically 20 to 30% too narrow, by our tests."], "caution": "The crystal's structure or ground state is in some doubt; see the notes after the results.", "values": {"largest_r_pm_per_V": 1.97, "largest_n3r_pm_per_V": 25.2, "largest_n3r_over_the_permittivity_along_the_field_pm_per_V": 1.51, "of_the_largest_r": {"light_polarised": "along c", "field": "along c", "electrons_part_pm_per_V": 0.52, "ions_part_pm_per_V": 1.45, "clamped_permittivity_along_the_field": 16.9, "vibrations_that_give_most": [{"frequency_cm-1": 293, "part_pm_per_V": 1.91, "kinetic_energy": "60% on S and 31% on Li"}, {"frequency_cm-1": 127, "part_pm_per_V": 1.06, "kinetic_energy": "69% on Li and 27% on S"}]}, "of_the_largest_n3r_over_the_permittivity": {"light_polarised": "at θ = 14° from z and φ = 90° from x", "field": "at θ = 36° from z and φ = 90° from x", "refractive_index": 2.333, "r_pm_per_V": 1.7, "electrons_part_pm_per_V": 0.49, "ions_part_pm_per_V": 1.21, "clamped_permittivity_along_the_field": 14.3, "vibrations_that_give_most": [{"frequency_cm-1": 293, "part_pm_per_V": 1.48, "kinetic_energy": "60% on S and 31% on Li"}, {"frequency_cm-1": 127, "part_pm_per_V": 0.81, "kinetic_energy": "69% on Li and 27% on S"}]}, "r_pm_per_V": {"r33": -1.97, "r42": -0.65, "r13": 0.43, "r23": -0.41, "r51": 0.31}, "electrons_parts_pm_per_V": {"r33": -0.52, "r42": -0.29, "r13": 0.0, "r23": -0.32, "r51": 0.0}, "ions_parts_pm_per_V": {"r33": -1.45, "r42": -0.35, "r13": 0.44, "r23": -0.1, "r51": 0.31}, "refractive_indices_for_light_polarised": {"along a": 2.144, "along b": 2.244, "along c": 2.339}}, "structure": {"cell": {"a": 8.005, "b": 6.796, "c": 10.128}, "sites": [["Li", "4a", 0.06, 0.0436, 0], ["Li", "4a", 0.0888, 0.3458, 0.4585], ["Li", "4a", 0.2431, 0.3747, 0.1588], ["Sb", "4a", 0.2368, 0.3948, 0.7751], ["S", "4a", 0.0368, 0.1384, 0.2663], ["S", "4a", 0.1607, 0.696, 0.4583], ["S", "4a", 0.178, 0.7041, 0.0818]], "relaxed_in": "r²SCAN", "starting_structure": "a calculated one from the Materials Project"}, "ground_state": {"method": "r²SCAN", "program": "dft", "energy_above_hull_meV_per_atom": 0, "magnetic_order": "none"}, "notes_on_the_results": {"notes": ["The electrons' response keeps r²SCAN's own gap, which is about 2.7 eV on its k-mesh, though a mesh can miss the band edges. The cell is clamped, as above its acoustic resonances, so the part that a piezoelectric strain adds is left out.", "An assumed error of 0.06 eV/Å² in the force constants could change the largest r by about 0.25 pm/V.", "The product n³r is largest for about the same light and field as r.", "An assumed error of 0.06 eV/Å² in the force constants could change the r in the largest n³r over the permittivity by about 0.21 pm/V.", "The remaining notes are on the crystal's structure and ground state.", "Learned potentials relaxed some other structures of this formula and put them higher, and DFT didn't calculate them, so one may still be lower."]}, "run_times": {"this_property": ["r²SCAN DFPT Raman tensors and χ⁽²⁾ with their ground state (28 atoms, 36 k-points, further k-points of its own for the field's response): 7.7 min on 16 vCPUs (Intel Xeon).", "r²SCAN DFPT Γ-point phonons, permittivity and Born charges with their ground state (28 atoms, 36 k-points, further k-points of its own for the field's response): 3.4 min on 16 vCPUs (Intel Xeon).", "Together these used 3.0 vCPU-hours."]}}